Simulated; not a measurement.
{"material": "P-62m Pd₂Si(10-10) on P4/mmm MnPt(110)", "family": "joints between two conductors", "design": {"substrate": "MnPt", "film": "Pd2Si", "fit": 1}, "method": "One abrupt interface between two stoichiometric slabs in vacuum, at 0 K, with the film strained to the substrate. Indices are on the axes of each space group's standard setting. Each crystal was relaxed beforehand in r²SCAN+rVV10 in VASP. The learned potential PET-MAD ranked its faces and endings, and with D3 chose the arrangement, and but for magnetic metals and some other magnets set the film's thinning and inner displacements and each slab's far face, which DFT holds as they are. r²SCAN+rVV10 in our DFT code (PAW, 480 eV, dipole correction) relaxed up to 6 Å on each side of the interface, and the same atoms of each slab alone, for up to three pairs of endings. The values are those of the pair whose joined cell has the lowest energy in that DFT, once their unlike far faces are allowed for. The joined cells have the same atoms, and what one far face costs more than another is taken from single points of the same method, on slabs as wide as one repeat of the ending, which have those far faces, as the potential relaxed them, under the same top.", "check_against_measurements": {"summary": "The works were compared with published values for 30 pairs. The 6 pairs of solid elements, whose values rest on estimated surface energies, were 0.27 J/m² off (root mean square), but the 24 of a metal on a carbide, nitride or boride, mostly measured as liquid drops and then raised by 28% (the median by which the solid metals' calculated surface energies exceed their liquids' measured surface tensions), were 1.3 J/m² too high on average, and their differences hardly beat predicting none (1.15 against 1.26 J/m²). The work functions of 41 faces, nearly all of elements, were 0.31 eV off, and 0.11 eV too low on average. Works between other compounds, and the distance, are unchecked. About a fifth of the library was added after this comparison: most of its magnets, ordered alloys and semimetals, every crystal of over 24 atoms, and those with Pr, Nd or a noble gas.", "properties": {"work of separation": {"bar": "missed, with an error in a change of 1.18 J/m², against a bar of 0.45 and 1.44 for predicting no change", "least_change_taken_as_resolved": "1.45 J/m²"}, "contact potential": {"bar": "missed, with an error in a change of 0.41 eV, against a bar of 0.30 and 0.82 for predicting no change", "least_change_taken_as_resolved": "0.45 eV"}}}, "warnings": ["r²SCAN often makes a magnetic metal's moments too large, as it may MnPt's.", "Nothing tests how far the two crystals would react in time, or whether this interface could be grown. Other faces, endings or oxygen contents can give very different values."], "caution": "Some of these results are doubtful; see the notes after them.", "substrate": {"formula": "MnPt", "space_group": "P4/mmm", "lattice_lengths_A": [2.826, 2.826, 3.649], "face": "(110)", "cells_in_the_ending": 1, "outer_planes_before_relaxing": "MnPt, MnPt at 2.0 Å", "on_the_relaxed_bare_face": "each element's outermost atom lies at a depth of 0.0 Å for Mn and 0.2 Å for Pt", "bare_work_function_eV": 4.57}, "film": {"formula": "Pd2Si", "space_group": "P-62m", "lattice_lengths_A": [6.466, 6.466, 3.492], "face": "(10-10)", "cells_in_the_ending": 1, "outer_planes_before_relaxing": "Pd₂Si, Pd at 1.5 Å, Si at 1.9 Å, Pd at 2.2 Å", "on_the_relaxed_bare_face": "each element's outermost atom lies at a depth of 0.0 Å for Pd and 0.0 Å for Si", "note": "The lattice lengths are the unstrained crystal's, and the bare levels the strained film's.", "bare_work_function_eV": 4.72}, "fit": "3 cells of Pd₂Si(10-10) on 5 of MnPt(110), with [0001] along [001], in 72.9 Å² and 141 atoms; the film is strained by +4.5% and +3.0% in the plane and −4.7% along its normal", "values": {"work_of_separation_J_per_m2": 3.31, "shortest_distance_across_A": 2.32, "contact_potential_eV": 0.15}, "standard_errors": {"work_of_separation_J_per_m2": 0.02, "contact_potential_eV": 0.02, "shortest_distance_across_A": 0.01}, "definitions": {"work_of_separation_J_per_m2": "The energy to part the interface into two relaxed slabs, with the film still strained.", "shortest_distance_across_A": "The shortest distance between an atom of the substrate and one of the film.", "contact_potential_eV": "The film's work function less the substrate's, on the bare faces that join.", "standard_errors": "Rough allowances for tied endings, a field in a slab, charge in r²SCAN's bands or a semimetal's gap on the k-mesh. They aren't statistical, and leave out the method's own error."}, "search": ["the learned potential PET-MAD, with D3's dispersion, relaxed 30 placings of 3 pairs of endings, and has a work of separation of 3.82 J/m² for this one", "MnPt ends, before relaxing and in one cell of its face, in MnPt, MnPt at 2.0 Å", "Pd₂Si ends, before relaxing and in one cell of its face, in Pd₂Si, Pd at 1.5 Å, Si at 1.9 Å, Pd at 2.2 Å", "MnPt's (110) is (100) on the fcc-like axes that are often used for it", "the potential has no spin, and was given V in place of Mn", "in the search, magnetic MnPt kept its bulk's structure throughout"], "other_endings": null, "bonding": "shortest distance across 2.32 Å (Si–Pt, the film's atom first); contacts within 1.17 times their covalent radii and 0.7 Å of both atoms' shortest: Si–Pt 5.5 per nm² at 2.32–2.65 Å, Pd–Mn 13.7 per nm² at 2.49–3.04 Å, Si–Mn 5.5 per nm² at 2.61–2.92 Å, Pd–Pt 11.0 per nm² at 2.61–2.99 Å", "magnetism": ["bulk MnPt is antiferromagnetic, with 4.0 µB on Mn, which came lowest from 6 collinear starts in VASP's r²SCAN before it was relaxed, by 72 meV for each magnetic atom; longer and non-collinear orders weren't tried, and the real crystal's may differ", "in our DFT code's spheres, which differ from VASP's, its magnetic atoms nearest the interface have 3.9 to 4.3 µB on Mn, against 4.2 µB on Mn at the bare face; inside the slab they have 4.0 µB on Mn", "MnPt's cells are counted as magnetic ones, and its slab's moments needn't cancel", "with spins started as in the bulk, the joined cell has −0.3 µB, and its parts −0.1"], "moments_of_the_structures_atoms_bohr_magnetons": [-0.04, -4.23, 4.04, -0.01, -0.0, -4.0, 3.98, -0.02, -0.0, -3.96, 4.15, 0.05, -0.04, -4.23, 4.04, -0.01, 0.0, -4.03, 4.0, 0.0, 0.04, -3.98, 3.92, 0.04, -0.04, -4.23, 4.04, -0.01, -0.01, -4.04, 4.05, 0.01, -0.01, -3.99, 4.27, 0.05, -0.04, -4.23, 4.04, -0.02, -0.01, -4.02, 4.03, -0.01, 0.03, -3.97, 4.05, 0.09, -0.04, -4.23, 4.04, -0.01, -0.0, -4.0, 3.98, -0.0, 0.02, -3.93, 3.88, 0.12, 0.0, -0.0, -0.0, 0.0, -0.0, -0.0, -0.0, 0.0, -0.0, 0.0, 0.0, 0.0, 0.0, 0.0, -0.0, -0.0, -0.0, -0.0, 0.0, 0.0, -0.0, -0.01, -0.0, -0.01, 0.04, 0.08, -0.02, 0.0, 0.0, 0.0, -0.0, -0.0, -0.0, -0.0, 0.0, -0.0, 0.0, 0.0, 0.0, -0.0, -0.0, -0.0, -0.01, -0.0, -0.0, -0.0, -0.0, -0.0, -0.0, -0.01, -0.02, 0.01, 0.07, -0.03, -0.0, 0.0, -0.0, -0.0, -0.0, -0.0, -0.0, 0.0, -0.0, 0.0, 0.0, -0.0, -0.0, 0.0, -0.0, -0.0, -0.0, -0.0, 0.0, -0.0, -0.0, -0.01, -0.01, 0.0, 0.02, 0.07, -0.02], "structure": {"cell_A": [[3.649, 0.0, 0.0], [0.0, 19.98, 0.0], [0.0, 0.0, 40.32]], "symbols": "Pt Mn Mn Pt Pt Mn Mn Pt Pt Mn Mn Pt Pt Mn Mn Pt Pt Mn Mn Pt Pt Mn Mn Pt Pt Mn Mn Pt Pt Mn Mn Pt Pt Mn Mn Pt Pt Mn Mn Pt Pt Mn Mn Pt Pt Mn Mn Pt Pt Mn Mn Pt Pt Mn Mn Pt Pt Mn Mn Pt Pd Si Pd Pd Si Pd Pd Pd Si Pd Si Pd Pd Si Pd Pd Pd Si Pd Si Pd Pd Si Pd Pd Pd Si Pd Si Pd Pd Si Pd Pd Pd Si Pd Si Pd Pd Si Pd Pd Pd Si Pd Si Pd Pd Si Pd Pd Pd Si Pd Si Pd Pd Si Pd Pd Pd Si Pd Si Pd Pd Si Pd Pd Pd Si Pd Si Pd Pd Si Pd Pd Pd Si", "substrate_atoms": 60, "positions_from_the_learned_potential_A": [[1.82, 0.0, 6.86], [0.0, 2.0, 6.86], [0.0, 0.0, 8.86], [1.82, 2.0, 8.86], [1.82, 0.0, 10.86], [0.0, 2.0, 10.86], [0.0, 0.0, 12.86], [1.82, 2.0, 12.86], [1.82, 0.0, 14.85], [0.0, 2.0, 14.85], [0.0, 0.0, 16.85], [1.82, 2.0, 16.85], [1.82, 4.0, 6.86], [0.0, 5.99, 6.86], [0.0, 4.0, 8.86], [1.82, 5.99, 8.86], [1.82, 4.0, 10.86], [0.0, 5.99, 10.86], [0.0, 4.0, 12.86], [1.82, 5.99, 12.86], [1.82, 4.0, 14.85], [0.0, 5.99, 14.85], [0.0, 4.0, 16.85], [1.82, 5.99, 16.85], [1.82, 7.99, 6.86], [0.0, 9.99, 6.86], [0.0, 7.99, 8.86], [1.82, 9.99, 8.86], [1.82, 7.99, 10.86], [0.0, 9.99, 10.86], [0.0, 7.99, 12.86], [1.82, 9.99, 12.86], [1.82, 7.99, 14.85], [0.0, 9.99, 14.85], [0.0, 7.99, 16.85], [1.82, 9.99, 16.85], [1.82, 11.99, 6.86], [0.0, 13.99, 6.86], [0.0, 11.99, 8.86], [1.82, 13.99, 8.86], [1.82, 11.99, 10.86], [0.0, 13.99, 10.86], [0.0, 11.99, 12.86], [1.82, 13.99, 12.86], [1.82, 11.99, 14.85], [0.0, 13.99, 14.85], [0.0, 11.99, 16.85], [1.82, 13.99, 16.85], [1.82, 15.98, 6.86], [0.0, 17.98, 6.86], [0.0, 15.98, 8.86], [1.82, 17.98, 8.86], [1.82, 15.98, 10.86], [0.0, 17.98, 10.86], [0.0, 15.98, 12.86], [1.82, 17.98, 12.86], [1.82, 15.98, 14.85], [0.0, 17.98, 14.85], [0.0, 15.98, 16.85], [1.82, 17.98, 16.85], [3.63, 18.22, 33.46], [3.63, 2.54, 33.07], [1.81, 0.39, 32.63], [1.81, 16.95, 31.77], [3.63, 19.21, 31.4], [3.64, 1.62, 30.91], [1.81, 19.86, 29.5], [3.64, 17.62, 29.61], [1.81, 2.56, 29.54], [3.64, 1.68, 28.16], [3.63, 19.24, 27.82], [1.81, 17.12, 27.42], [1.81, 0.46, 26.38], [3.63, 15.91, 25.98], [3.64, 18.32, 25.64], [1.81, 16.55, 24.23], [3.64, 0.96, 24.23], [1.81, 19.2, 24.23], [3.64, 18.27, 22.77], [3.64, 2.56, 22.51], [1.81, 0.43, 22.05], [1.82, 16.85, 21.05], [3.63, 19.34, 20.65], [3.64, 1.74, 20.25], [1.81, 0.06, 18.91], [0.0, 17.76, 18.95], [1.81, 2.8, 18.99], [3.63, 11.56, 33.46], [3.63, 15.86, 33.07], [1.81, 13.71, 32.63], [1.81, 10.29, 31.77], [3.63, 12.55, 31.4], [3.64, 14.94, 30.91], [1.81, 13.2, 29.5], [3.64, 10.97, 29.61], [1.81, 15.88, 29.54], [3.64, 15.0, 28.16], [3.63, 12.58, 27.82], [1.81, 10.46, 27.42], [1.81, 13.78, 26.38], [3.63, 9.25, 25.98], [3.64, 11.66, 25.64], [1.81, 9.89, 24.23], [3.64, 14.28, 24.23], [1.81, 12.54, 24.23], [3.64, 11.72, 22.84], [3.64, 15.79, 22.33], [1.81, 13.89, 22.03], [1.82, 10.48, 21.1], [3.65, 12.52, 20.64], [3.65, 14.96, 19.88], [1.82, 12.86, 19.21], [3.65, 10.7, 18.91], [1.82, 16.02, 18.62], [3.63, 4.9, 33.46], [3.63, 9.2, 33.07], [1.81, 7.05, 32.63], [1.81, 3.63, 31.77], [3.63, 5.89, 31.4], [3.64, 8.28, 30.91], [1.81, 6.54, 29.5], [3.64, 4.31, 29.61], [1.81, 9.22, 29.54], [3.64, 8.34, 28.16], [3.63, 5.92, 27.82], [1.81, 3.8, 27.42], [1.81, 7.12, 26.38], [3.63, 2.59, 25.98], [3.64, 5.0, 25.64], [1.81, 3.23, 24.23], [3.64, 7.62, 24.23], [1.81, 5.88, 24.23], [3.64, 5.0, 22.89], [3.64, 9.33, 22.56], [1.81, 7.22, 22.18], [1.81, 3.69, 21.28], [3.63, 6.09, 20.86], [3.64, 8.41, 20.39], [1.81, 6.6, 19.36], [3.63, 4.42, 19.21], [1.82, 8.99, 18.94]], "relaxed_positions_A": [[1.82, 0.0, 6.86], [0.0, 2.0, 6.86], [0.0, 0.0, 8.86], [1.82, 2.0, 8.86], [1.82, 0.0, 10.86], [0.0, 2.0, 10.86], [-0.0, -0.02, 12.85], [1.82, 1.97, 12.82], [1.82, -0.05, 14.84], [-0.0, 1.93, 14.8], [-0.0, -0.07, 16.97], [1.82, 1.91, 16.77], [1.82, 4.0, 6.86], [0.0, 5.99, 6.86], [0.0, 4.0, 8.86], [1.82, 5.99, 8.86], [1.82, 4.0, 10.86], [0.0, 5.99, 10.86], [-0.0, 3.99, 12.83], [1.82, 6.0, 12.87], [1.82, 3.93, 14.77], [0.0, 5.97, 14.9], [0.0, 3.84, 16.71], [1.83, 5.82, 16.81], [1.82, 7.99, 6.86], [0.0, 9.99, 6.86], [0.0, 7.99, 8.86], [1.82, 9.99, 8.86], [1.82, 7.99, 10.86], [0.0, 9.99, 10.86], [-0.0, 7.99, 12.91], [1.82, 9.99, 12.89], [1.82, 7.98, 14.94], [-0.0, 9.99, 14.94], [-0.0, 7.89, 17.13], [1.82, 10.04, 16.87], [1.82, 11.99, 6.86], [0.0, 13.99, 6.86], [0.0, 11.99, 8.86], [1.82, 13.99, 8.86], [1.82, 11.99, 10.86], [0.0, 13.99, 10.86], [-0.0, 11.99, 12.88], [1.82, 13.99, 12.84], [1.82, 12.03, 14.89], [-0.0, 14.03, 14.84], [-0.0, 12.2, 16.89], [1.82, 14.17, 16.81], [1.82, 15.98, 6.86], [0.0, 17.98, 6.86], [0.0, 15.98, 8.86], [1.82, 17.98, 8.86], [1.82, 15.98, 10.86], [0.0, 17.98, 10.86], [-0.0, 15.99, 12.83], [1.82, 17.99, 12.83], [1.82, 16.03, 14.78], [-0.0, 17.99, 14.87], [-0.0, 16.02, 16.8], [1.82, 17.94, 16.86], [3.64, 18.28, 33.46], [3.63, 2.6, 33.07], [1.82, 0.45, 32.63], [1.81, 17.01, 31.77], [3.64, 19.27, 31.4], [3.64, 1.68, 30.91], [1.82, 19.92, 29.5], [3.64, 17.69, 29.61], [1.82, 2.62, 29.54], [3.64, 1.74, 28.16], [3.64, 19.3, 27.82], [1.82, 17.18, 27.42], [1.82, 0.53, 26.38], [3.64, 15.98, 25.98], [3.64, 18.38, 25.64], [1.82, 16.61, 24.23], [3.64, 1.02, 24.23], [1.82, 19.26, 24.23], [3.64, 18.35, 22.75], [3.64, 2.61, 22.48], [1.82, 0.49, 22.03], [1.82, 16.84, 21.1], [3.64, 19.39, 20.63], [3.64, 1.81, 20.17], [1.82, 0.01, 19.03], [-0.0, 17.71, 18.99], [1.82, 2.83, 18.89], [3.64, 11.62, 33.46], [3.63, 15.92, 33.07], [1.82, 13.77, 32.63], [1.81, 10.35, 31.77], [3.64, 12.61, 31.4], [3.64, 15.0, 30.91], [1.82, 13.26, 29.5], [3.64, 11.03, 29.61], [1.82, 15.94, 29.54], [3.64, 15.06, 28.16], [3.64, 12.64, 27.82], [1.82, 10.52, 27.42], [1.82, 13.85, 26.38], [3.64, 9.32, 25.98], [3.64, 11.72, 25.64], [1.82, 9.95, 24.23], [3.64, 14.34, 24.23], [1.82, 12.6, 24.23], [3.64, 11.79, 22.85], [3.64, 15.85, 22.36], [1.82, 13.91, 22.04], [1.82, 10.51, 21.15], [3.64, 12.59, 20.65], [3.64, 14.97, 19.93], [1.82, 12.98, 19.19], [3.64, 10.81, 18.98], [1.82, 16.01, 18.66], [3.64, 4.96, 33.46], [3.63, 9.26, 33.07], [1.82, 7.11, 32.63], [1.81, 3.69, 31.77], [3.64, 5.95, 31.4], [3.64, 8.34, 30.91], [1.82, 6.6, 29.5], [3.64, 4.37, 29.61], [1.82, 9.28, 29.54], [3.64, 8.4, 28.16], [3.64, 5.98, 27.82], [1.82, 3.86, 27.42], [1.82, 7.19, 26.38], [3.64, 2.66, 25.98], [3.64, 5.06, 25.64], [1.82, 3.29, 24.23], [3.64, 7.68, 24.23], [1.82, 5.94, 24.23], [3.64, 5.06, 22.84], [3.64, 9.39, 22.57], [1.82, 7.18, 22.14], [1.82, 3.67, 21.23], [3.64, 6.11, 20.78], [3.64, 8.45, 20.42], [1.82, 6.72, 19.26], [3.64, 4.49, 19.11], [1.82, 9.17, 19.02]], "largest_force_eV_per_A": 0.061}, "notes_on_the_results": {"warnings": ["The comparison with measurements ranked the pairs of endings by their works of separation less the learned potential's costs of cutting their faces, and wasn't repeated with this ranking.", "Another pair of endings ties with the first in this ranking, so its values could have come first."], "why_null": "Values of other_endings that aren't known to be sound are left out."}, "run_times": ["structure search with the learned potential PET-MAD and D3 (141 atoms): 399 s on 16 vCPUs (AMD EPYC).", "r²SCAN+rVV10 relaxation of a slab in our DFT code, 3 runs (141 atoms): 2,361 to 2,700 s each on 60 vCPUs (AMD EPYC, Intel Xeon).", "r²SCAN+rVV10 single point of a slab in our DFT code, 3 runs (141 atoms): 402 to 946 s each on 60 vCPUs (AMD EPYC, Intel Xeon).", "r²SCAN+rVV10 relaxation of a slab in our DFT code, 4 runs (60 to 81 atoms): 166 to 311 s each on 16 vCPUs (AMD EPYC, Intel Xeon).", "r²SCAN+rVV10 single point of a slab in our DFT code, 4 runs (60 to 81 atoms): 54 to 199 s each on 16 vCPUs (AMD EPYC, Intel Xeon).", "r²SCAN+rVV10 single points of two or three slabs that differ in their far faces, for the ranking, in our DFT code, 2 runs (27 to 36 atoms): 165 to 318 s each on 16 vCPUs (Intel Xeon)."]}